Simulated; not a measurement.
{"formula": "KInPu2Cl8", "space_group": "P2/m", "property": "magnetic ground state among collinear orders", "method": {"name": "r²SCAN+rVV10", "program": "dft", "known_error": "On compounds of Ce, Yb and the actinides in our tests, it told rightly whether a magnet has a net moment or is an antiferromagnet in 29 of 41, and gave moments to 30 of 43 that have no magnetic order."}, "notes": ["The moments are spins alone, and a site's is that within a sphere whose radius is about 0.4 of its atom's shortest bond.", "The values with spin–orbit coupling rest on a further run, with no atom moved and the spins started along c. All the others leave it out. A small change in an actinide's spin doesn't show that the coupling matters little.", "A partly filled 5f shell has several states in r²SCAN, and a calculation can end in one that is up to 0.1 eV per atom above the lowest, with another gap and another ranking of the magnetic orders.", "The moments on plutonium are the spins alone, without the orbital moment, which opposes the spin and is usually as large or larger. The real moments on plutonium, and their order, may be quite different, or they may vanish. With five 5f electrons plutonium's real moment is about 1 μB at most, and with six it is zero, so a larger spin here doesn't mean a larger real moment.", "r²SCAN puts the filled 5f levels of plutonium too high and the empty ones too low, so the real gap may be much wider than r²SCAN's, as it was by 1.5 to 2 eV in our tests of three dioxides."], "caution": "Some of these results are doubtful; see the notes after them.", "values": {"magnetic_order": "ferromagnetic", "kind_of_order_is_decided_in_this_method": false, "net_moment_μB_per_formula_unit": 10.0, "magnetisation_T": 0.35, "site_moments_μB": {"Pu": 4.79}, "with_spin_orbit": {"sizes_of_spin_moments_μB": {"Pu": 4.62}, "net_spin_moment_μB_per_formula_unit": 9.7}, "without_it_on_the_same_k_points": {"sizes_of_spin_moments_μB": {"Pu": 4.79}, "net_spin_moment_μB_per_formula_unit": 10.0}, "list_of_orders": [{"order": "spins opposed in all of the Pu–Pu pairs at 4.70 Å, all at 4.73 Å, all at 4.79 Å and all at 7.38 Å", "energy_meV_per_magnetic_atom": -10.9}, {"order": "spins opposed in none of the Pu–Pu pairs at 4.70 Å, none at 4.73 Å, all at 4.79 Å and all at 7.38 Å", "energy_meV_per_magnetic_atom": -6.8}, {"order": "spins opposed in none of the Pu–Pu pairs at 4.70 Å, none at 4.73 Å, all at 4.79 Å and none at 7.38 Å", "energy_meV_per_magnetic_atom": -6.8}, {"order": "spins opposed in none of the Pu–Pu pairs at 4.70 Å, all at 4.73 Å, all at 4.79 Å and all at 7.38 Å", "energy_meV_per_magnetic_atom": -5.8}, {"order": "parallel spins", "energy_meV_per_magnetic_atom": 0}]}, "structure": {"cell": {"a": 4.742, "b": 9.535, "c": 7.364, "beta": 91.02}, "sites": [["K", "1a", 0, 0, 0], ["In", "1b", 0, 0.5, 0], ["Pu", "2l", 0.5, 0.2494, 0.5], ["Cl", "2m", 0.4928, 0, 0.72], ["Cl", "2n", 0.4924, 0.5, 0.7169], ["Cl", "4o", 0.0021, 0.2488, 0.2803]], "relaxed_in": "r²SCAN+rVV10", "starting_structure": "a calculated one from the Alexandria database"}, "ground_state": {"method": "r²SCAN+rVV10", "program": "dft", "energy_above_hull_meV_per_atom": 49}, "notes_on_the_results": {"notes": ["By their coarse meshes of k-points, the list's energies can be several meV off.", "The crystal's relaxation moved far from the starting structure.", "The magnetic order is undecided, since the states that were compared may fill their orbitals differently. The values are for the one that ends lowest.", "This is the lowest state found from 21 collinear starts. The list's distances and energies, per Pu, are from rougher runs with fewer k-points, on the structure to which parallel spins first relaxed. With the two compared states relaxed and with the full k-points, the best other state (spins opposed in none of the pairs at 4.70 Å, none at 4.73 Å, all at 4.79 Å and all at 7.38 Å) lies 1.3 meV per Pu higher. The list leaves out further states, from −5.8 up.", "The rougher runs and the final ones disagree by far more than their k-points explain, so they probably reached different fillings of the orbitals. So the differences from parallel spins in the list aren't couplings of the spins, and the order is in doubt."]}}